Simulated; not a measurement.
{"formula": "LaC2", "space_group": "I4/mmm", "property": "surface energy and work function", "of": {"face": "(1 1 0)", "termination": "LaC2, with LaC2 at 2.80 Å beneath it as cut"}, "method": {"name": "r²SCAN on a slab", "program": "dft", "known_error": "In our r²SCAN tests, work functions were 0.2 eV too low on average and up to 0.7 (37 faces of 16 crystals), and five elements' mean surface energies within 21% of measurement; compounds' are untested."}, "notes": ["Those differ slightly, which adds to the error of any difference between the runs, and can by itself fail a check.", "The surface stress is rough: in our test on one face of a metal, it went from 0.8 to 1.9 N/m with the mesh and the thickness.", "The cut breaks 21.8 La–C (2.87 Å) and 10.9 La–La (3.95 Å) bonds per nm², for the two new faces together.", "The slab is bare and stoichiometric. A learned potential (PET-OMat) chose its cut and starting positions, from which r²SCAN relaxed it. A reconstruction may have been missed, and no other thickness was tried."], "values": {"surface_energy_J_per_m2": 0.66, "work_function_eV": 2.2, "tensile_surface_stress_averaged_over_directions_N_per_m": 1.3, "outer_atoms_move_out_from_slab_middle_A": {"La": -0.14, "C": 0.03}}, "structure": {"cell": {"a": 3.954, "c": 6.577}, "sites": [["La", "2a", 0, 0, 0], ["C", "4e", 0, 0, 0.4021]], "relaxed_in": "r²SCAN", "starting_structure": "a measured one from the Crystallography Open Database", "slab": {"atoms": 18, "thickness_A": 16.8, "surface_cell": {"a": 4.32, "b": 4.32, "gamma": 99.3}}}, "ground_state": {"method": "r²SCAN", "program": "dft", "energy_above_hull_meV_per_atom": 0, "magnetic_order": "none"}, "run_times": {"this_property": ["The learned potential PET-OMat, first guess at the structure, which DFT may not use (3 atoms): 10 s on 4 vCPUs (AMD EPYC).", "The learned potential PET-OMat, screening and relaxations of candidate slabs, 3 runs (at most 112 atoms): from 35 s (1 face) to 2.2 min (13 faces) on 16 vCPUs, summing to 3.4 min.", "r²SCAN relaxation in a fixed cell, 3 runs (cell with vacuum): from 12 s (15 atoms, 100 k-points, 5 steps) to 71 s (30 atoms, 54 k-points, 6 steps) on 16 vCPUs (AMD EPYC), summing to 98 s.", "r²SCAN single point, 2 runs: 16 s (6 atoms, 2,080 k-points) and 18 s (18 atoms, 169 k-points, cell with vacuum) on 16 vCPUs (AMD EPYC).", "r²SCAN single point, 3 runs: from 18 s (3 atoms, 3,920 k-points) to 23 s (15 atoms, 196 k-points, cell with vacuum) on 4 vCPUs (AMD EPYC), summing to 60 s.", "r²SCAN single point (30 atoms, 104 k-points, cell with vacuum): 75 s on 16 vCPUs (AMD EPYC).", "Together these used 1.9 vCPU-hours.", "These runs were for 3 cuts of its faces together."]}}